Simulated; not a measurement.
{"formula": "C5H3Cl2HgI2N", "space_group": "C2/c", "property": "electric field gradients and quadrupole couplings", "method": {"name": "r²SCAN+rVV10", "program": "dft", "known_error": "These runs use's own PAW data, which differ from the ground state's."}, "notes": ["The gradients are for atoms at rest. Vzz is the tensor's principal value of largest size. A coupling is the size of eQVzz/h, for the isotope's tabulated quadrupole moment Q (Stone, IAEA, INDC(NDS)-0833, 2021). A site's number counts its element's sites in the structure's order.", "Spin–orbit coupling is left out, which can move the gradients at and beside Hg and I. In our tests it moved some heavy elements' by next to nothing, and Bi's in Bi₂Se₃ by over half.", "We haven't compared a gradient at Hg with measurement, so the known error doesn't cover it.", "Our tests had no ²H, and no ¹⁴N in a molecule. Where water or a CH₃, NH₃ or NH₄ group turns, a measured coupling is an average, and can be far smaller.", "The remaining notes are on the crystal's structure and ground state.", "The gap in r²SCAN+rVV10 is typically 20 to 30% too narrow, by our tests."], "values": {"sites": {"Hg": {"Vzz_1e21_V_per_m2": -40.2, "asymmetry": 0.47, "Vzz_axis": "towards a neighbouring I", "isotope": "201Hg", "quadrupole_coupling_size_MHz": 376, "highest_NQR_line_MHz": 195}, "C1": {"Vzz_1e21_V_per_m2": 2.69, "asymmetry": 0.78}, "C2": {"Vzz_1e21_V_per_m2": -3.43, "asymmetry": 0.38}, "C3": {"Vzz_1e21_V_per_m2": 3.29, "asymmetry": 0.23}, "C4": {"Vzz_1e21_V_per_m2": 2.68, "asymmetry": 0.79}, "C5": {"Vzz_1e21_V_per_m2": -3.45, "asymmetry": 0.4}, "N": {"Vzz_1e21_V_per_m2": -7.43, "asymmetry": 0.28, "isotope": "14N", "quadrupole_coupling_size_MHz": 3.67, "highest_NQR_line_MHz": 3.01}, "H1": {"Vzz_1e21_V_per_m2": 2.63, "asymmetry": 0.09, "isotope": "2H", "quadrupole_coupling_size_MHz": 0.182, "highest_NQR_line_MHz": 0.141}, "H2": {"Vzz_1e21_V_per_m2": 2.67, "asymmetry": 0.07, "isotope": "2H", "quadrupole_coupling_size_MHz": 0.185, "highest_NQR_line_MHz": 0.142}, "H3": {"Vzz_1e21_V_per_m2": 2.6, "asymmetry": 0.09, "isotope": "2H", "quadrupole_coupling_size_MHz": 0.179, "highest_NQR_line_MHz": 0.138}, "I1": {"Vzz_1e21_V_per_m2": 61.3, "asymmetry": 0.31, "isotope": "127I", "quadrupole_coupling_size_MHz": 1019, "highest_NQR_line_MHz": 300}, "I2": {"Vzz_1e21_V_per_m2": 68.3, "asymmetry": 0.06, "isotope": "127I", "quadrupole_coupling_size_MHz": 1136, "highest_NQR_line_MHz": 340}, "Cl1": {"Vzz_1e21_V_per_m2": 36.3, "asymmetry": 0.12, "isotope": "35Cl", "quadrupole_coupling_size_MHz": 71.7, "highest_NQR_line_MHz": 35.9}, "Cl2": {"Vzz_1e21_V_per_m2": 36.3, "asymmetry": 0.15, "isotope": "35Cl", "quadrupole_coupling_size_MHz": 71.6, "highest_NQR_line_MHz": 35.9}}}, "structure": {"cell": {"a": 29.862, "b": 4.262, "c": 18.476, "beta": 114.86}, "sites": [["Hg", "8f", 0.1057, 0.1071, 0.4778], ["C", "8f", 0.0954, 0.0607, 0.1503], ["C", "8f", 0.1067, 0.0766, 0.2313], ["C", "8f", 0.1486, 0.0706, 0.7863], ["C", "8f", 0.1638, 0.2489, 0.675], ["C", "8f", 0.1774, 0.2351, 0.7567], ["N", "8f", 0.1237, 0.1006, 0.6239], ["H", "8f", 0.0632, 0.1785, 0.1062], ["H", "8f", 0.1586, 0.0577, 0.8497], ["H", "8f", 0.1855, 0.3796, 0.6505], ["I", "8f", 0.0307, 0.2993, 0.9234], ["I", "8f", 0.1837, 0.4413, 0.4898], ["Cl", "8f", 0.0682, 0.2781, 0.263], ["Cl", "8f", 0.2304, 0.4222, 0.8209]], "relaxed_in": "r²SCAN+rVV10", "starting_structure": "a measured one from the Crystallography Open Database"}, "ground_state": {"method": "r²SCAN+rVV10", "program": "dft", "energy_above_hull_meV_per_atom": 257, "magnetic_order": "none"}, "run_times": {"this_property": ["r²SCAN+rVV10 single point with electric field gradients (56 atoms, 45 k-points): 2.3 min on 4 vCPUs (Intel Xeon)."]}}